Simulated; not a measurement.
{"formula": "ZnSnSb2", "space_group": "I-42d", "property": "point defect", "of": {"defect": "O on Sb's site"}, "method": {"name": "HSE06 supercell at one k-point, with the atoms held where r²SCAN+rVV10 left them after a search in PBEsol, and corrected for its size", "program": "VASP 6.6.1, with our DFT code for the band gap and the permittivities, our DFT code for the step to the valence-band top, and pydefect 0.10.1 for the correction", "known_error": "Twenty donors' levels were 0.13 eV from measured ones on average, but the eight deeper than 0.1 eV were 0.3 off and the worst 1.2. Any check of this hybrid's levels against measurement, here or in the notes, used r²SCAN's step from the supercell's highest filled level to the valence-band top. None was repeated with the hybrid's own step, which is used here. That step is calculated in our DFT code, and is taken to be the same in VASP."}, "notes": ["Charges from +1 to −1 were calculated, in a supercell of 48 atoms whose images lie 11.8 Å apart. There, at one mean-value k-point, away from Γ, VASP relaxed nine defect structures with PBEsol, and then, with r²SCAN+rVV10, the best at each charge that the defect held. A relaxation stops, often at its first step in the second functional, once it is predicted to gain under 4 meV more in the first or 8 meV in the second, and that gain is counted. One that runs out of steps may have up to 50 meV left. The size correction (after Kumagai and Oba) uses a static permittivity of 15.2 to 15.4 by axis, from our DFT code's perturbation theory with r²SCAN. That functional gives this crystal a direct gap of only 0.26 eV, so the permittivity is a rough one, from a coarse k-mesh that avoids the points of high symmetry.", "Only the nearest neighbours are listed, so longer bonds may be left out.", "The remaining notes are on the crystal's structure and ground state.", "With spin–orbit coupling a gap in r²SCAN+rVV10 is usually too narrow, so it needn't be nearer the real one than the gap without."], "caution": "Some of these results are doubtful; see the notes after them.", "structure": {"cell": {"a": 6.277, "c": 12.607}, "sites": [["Zn", "4a", 0, 0, 0], ["Sn", "4b", 0, 0, 0.5], ["Sb", "8d", 0.2234, 0.25, 0.125]], "relaxed_in": "r²SCAN+rVV10", "starting_structure": "a calculated one from the Materials Project"}, "values": {"host_band_gap_eV": 0.57, "stable_charges": [0, -1], "transition_levels": [{"charges": "0/-1", "above_valence_band_eV": null, "below_conduction_band_eV": null}]}, "ground_state": {"method": "r²SCAN+rVV10", "program": "our DFT code", "energy_above_hull_meV_per_atom": 0, "magnetic_order": "none"}, "notes_on_the_results": {"notes": ["VASP then ran HSE06 on three of the defect's structures and on the perfect cell, with the atoms held. Those are the states that were stable in r²SCAN or might become so, and the hybrid hasn't tested any other charge. The valence-band top is the perfect cell's highest level, moved by HSE06's own step from its k-point to the true top, and the gap of 0.6 eV is HSE06's by our DFT code. Spin–orbit coupling is left out, and may narrow that gap by up to a few tenths of an eV. The step from the perfect cell's highest filled level to the valence-band top is 0.55 eV, by two HSE06 runs in our DFT code on r²SCAN+rVV10's structures: the perfect supercell at its one k-point, and the crystal's own cell on a k-mesh. Having only one k-point shifts that level, usually downwards through the exact exchange, and counting the step from it cancels that error.", "A carrier that is widely spread in r²SCAN isn't shown to be localised in the hybrid. In so small a cell its exchange with itself and the size correction then make its level too deep, so that isn't settled. In our tests such acceptors came out 0.15 to 0.35 eV deeper than measured.", "As the Fermi level rises through the gap, the defect's charge goes from 0 to −1. (0/−1) isn't settled, and came out 0.06 eV above the valence-band top and 0.52 eV below the conduction-band bottom. No positive state was found to be stable in the gap (though the crossing (+1/0) lies only 0.23 eV inside the valence band).", "Counting from the valence-band top, the study from r²SCAN+rVV10's energies, in the same gap, has (0/−1) shallow, about 0.016 eV from the valence-band top by a hydrogen-like model.", "At a charge of 0, with one unpaired electron and 40% of the atoms' spin on one Sn, it has 2 Zn at 2.03 Å and 1 Sn at 2.10 Å, where Sb had 2 Zn at 2.63 Å and 2 Sn at 2.82 Å (of which 1 Sn is now 3.26 Å away), and lies 0.6 Å off the site. At a charge of −1, it has 2 Zn at 2.02 Å and 1 Sn at 2.09 Å, where Sb had 2 Zn at 2.63 Å and 2 Sn at 2.82 Å (of which 1 Sn is now 3.11 Å away), and lies 0.8 Å off the site.", "The remaining notes are on the crystal's structure and ground state.", "In r²SCAN+rVV10, a gap as narrow as this crystal's is often half the real one, or less."]}, "run_times": {"this_property": ["Our DFT code, r²SCAN single point, 2 runs (8 atoms): 7 s (36 k-points) and 10 s (147 k-points) on 4 vCPUs (AMD EPYC).", "Our DFT code, r²SCAN single point with band energies, 5 runs (8 atoms): from 10 s (75 k-points, bands at 4 k-points) to 23 s (5×5×5 k-mesh, bands at 61 k-points) on 4 vCPUs (AMD EPYC), summing to 68 s.", "Our DFT code, HSE06 single point with band energies, 2 runs (8 atoms, 75 k-points, bands at 3 k-points): 73 s to 1.9 min each on 16 vCPUs (AMD EPYC).", "Our DFT code, r²SCAN DFPT permittivity and Born charges with their ground state (8 atoms, 32 k-points): 4.1 min on 4 vCPUs (AMD EPYC).", "Our DFT code, r²SCAN DFPT Γ-point phonons with their ground state (8 atoms, 32 k-points): 21 min on 4 vCPUs (AMD EPYC).", "pydefect, finite-size charge corrections, 10 runs: 1 to 3 s each on 4 vCPUs, summing to 21 s.", "Our DFT code, HSE06 single point of the perfect supercell for the step to the valence-band top (48 atoms, 1 k-point): 26 s on 16 vCPUs (Intel Xeon).", "Our DFT code, HSE06 single point with band edges for the step to the valence-band top (8 atoms, 100 k-points): 35 s on 16 vCPUs (Intel Xeon).", "Its runs, timed or not, include those on the perfect crystal, and the semilocal search for the defect's structures."]}}